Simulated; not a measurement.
{"formula": "CsLi2BaCl5", "space_group": "P4/mmm", "property": "band gap", "method": {"name": "HSE06, without phonons or spin–orbit coupling, but for the values that name the coupling", "program": "dft"}, "notes": ["HSE06's band edges were sought on its k-mesh, at points where the ground state's bands lie at or near their edges, and where its own levels pointed to a narrower gap. So a place that symmetry doesn't fix is usually taken from those bands, and is only rough.", "Coordinates of k are in the reciprocal axes of the conventional cell."], "structure": {"cell": {"a": 4.99, "c": 9.505}, "sites": [["Cs", "1a", 0, 0, 0], ["Li", "2h", 0.5, 0.5, 0.242], ["Ba", "1b", 0, 0, 0.5], ["Cl", "1c", 0.5, 0.5, 0], ["Cl", "4i", 0, 0.5, 0.3009]], "relaxed_in": "r²SCAN+rVV10", "starting_structure": "a calculated one from the Alexandria database"}, "values": {"band_gap_eV": 6.35, "gap_type": "indirect", "valence_top_at": "near k = (0.38, 0.38, 0.5)", "conduction_bottom_at": "Γ", "least_direct_gap_eV": 6.4, "least_direct_gap_at": "M", "band_gap_with_spin_orbit_eV": 6.35}, "ground_state": {"method": "r²SCAN+rVV10", "program": "dft", "energy_above_hull_meV_per_atom": 4, "band_gap_eV": 5.41, "magnetic_order": "none"}, "notes_on_the_results": {"notes": ["Spin–orbit coupling doesn't change the gap in r²SCAN on this structure, and so is taken not to change HSE06's."], "on_the_method": {"known_error": "In our tests on 19 halides to which it gave over 6 eV, HSE06 was 2 eV narrower than the measured gap on average."}}, "run_times": {"this_property": ["HSE06 single point with band energies (9 atoms, 32 k-points, bands at 1 k-point): 19 s on 16 vCPUs (Intel Xeon).", "r²SCAN single point, 2 runs (9 atoms): 8 s (75 k-points) and 10 s (192 k-points) on 4 vCPUs (Intel Xeon).", "r²SCAN single point with band energies, 3 runs (9 atoms, 75 k-points): from 8 s (bands at 7 k-points) to 21 s (bands at 46 k-points) on 4 vCPUs (Intel Xeon), summing to 42 s.", "r²SCAN+SOC single point with band energies (9 atoms, 75 k-points, with a search for the band edges over many further k-points): 9 s on 16 vCPUs (Intel Xeon).", "Together these used 11 vCPU-minutes.", "Of these, the runs added for a study of the band edges with spin–orbit coupling (methods run: r²SCAN, r²SCAN+SOC) used 6.4 vCPU-minutes.", "A calculation may also rest on runs that weren't added for it."]}}